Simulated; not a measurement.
{"formula": "BaCoP", "space_group": "Cmce", "property": "magnetic ordering temperature, exchange couplings and magnons", "method": {"name": "r²SCAN linear response, with a classical Monte Carlo", "program": "The DFT code and UppASD 6.0.2"}, "notes": ["The spins are turned slightly, with all the electrons free to relax, and the energy is mapped on E = −Σ J e·e over pairs of unit vectors, so a positive J favours parallel spins.", "The Curie–Weiss temperature is much rougher than an ordering temperature, and can have the wrong sign where couplings compete.", "A coupling's neighbours are the number of such pairs that an atom of its first site has, on average.", "The remaining notes are on the crystal's structure and ground state.", "r²SCAN puts the magnetic metals Cr, Fe and Co too low in energy beside many of their compounds, so one that has been made can seem unstable, most of all where that element is among its competing phases.", "r²SCAN can give a metal moments that are too large, or that the real one lacks, and can choose the wrong order."], "caution": "Some of these results are doubtful; see the notes after them.", "structure": {"cell": {"a": 9.925, "b": 7.383, "c": 7.366}, "sites": [["Ba", "8d", 0.1852, 0, 0], ["Co", "8f", 0, 0.1184, 0.3806], ["P", "8f", 0, 0.1733, 0.6727]], "relaxed_in": "r²SCAN", "starting_structure": "a calculated one from the Open Quantum Materials Database"}, "values": {"neel_temperature_K": 40, "mean_field_temperature_K": 85, "curie_weiss_temperature_K": -274, "model_keeps_the_order": true, "magnon_bandwidth_meV": 263, "fastest_magnon_speed_km_per_s": 110, "mean_spins_with_what_they_induce_μB": {"Co": 0.79}, "chief_couplings": [{"pair": "Co–Co", "distance_Å": 2.48, "neighbours": 0.5, "spins": "parallel", "J_meV": -6.4}, {"pair": "Co–Co", "distance_Å": 2.48, "neighbours": 0.5, "spins": "parallel", "J_meV": -3.0}, {"pair": "Co–Co", "distance_Å": 4.16, "neighbours": 2, "spins": "opposed", "J_meV": -20.9}, {"pair": "Co–Co", "distance_Å": 4.16, "neighbours": 2, "spins": "parallel", "J_meV": 6.8}, {"pair": "Co–Co", "distance_Å": 5.87, "neighbours": 0.5, "spins": "opposed", "J_meV": -8.1}, {"pair": "Co–Co", "distance_Å": 5.87, "neighbours": 0.5, "spins": "opposed", "J_meV": -4.7}, {"pair": "Co–Co", "distance_Å": 5.9, "neighbours": 0.5, "spins": "opposed", "J_meV": -7.4}, {"pair": "Co–Co", "distance_Å": 5.9, "neighbours": 0.5, "spins": "opposed", "J_meV": -3.8}, {"pair": "Co–Co", "distance_Å": 6.57, "neighbours": 2, "spins": "opposed", "J_meV": -3.2}, {"pair": "Co–Co", "distance_Å": 6.57, "neighbours": 2, "spins": "parallel", "J_meV": -1.2}, {"pair": "Co–Co", "distance_Å": 7.37, "neighbours": 2, "spins": "opposed", "J_meV": -3.2}, {"pair": "Co–Co", "distance_Å": 7.37, "neighbours": 2, "spins": "half opposed", "J_meV": -0.2}, {"pair": "Co–Co", "distance_Å": 7.38, "neighbours": 2, "spins": "opposed", "J_meV": -3.4}]}, "ground_state": {"method": "r²SCAN", "program": "dft", "energy_above_hull_meV_per_atom": 34, "magnetic_order": "antiferromagnetic"}, "notes_on_the_results": {"notes": ["In this calculation it is a metal.", "All of one atom's couplings add up to: Co +80.2 meV. In such a sum each counts as positive where it favours this order. The model fades them out between 12 and 24 Å, and each sum is of the faded ones, though the chief couplings are given whole. Pairs that the crystal's symmetry relates have different couplings in this order, which no Heisenberg model on a rigid lattice would give. One cause may be that the order strains the cell, so that the pairs' lengths differ from those listed by up to 0.02 Å. The couplings are therefore averaged for all but the magnons, and then add up to: Co +22.0 meV. In the model, parallel spins lie 46 meV per spin above this order, with the structure held.", "In the model this order is stable against every small turn, so no spiral, canting or other order lies lower.", "In one direction its order has next to no stiffness, since its layers or chains are hardly coupled or since couplings cancel, and a lone layer or chain of such spins never quite orders. So the Monte Carlo's figure is only an estimate: the temperature at which the order spreads across the finite sample that was simulated, or across one of its layers. Whether and where the real crystal orders would depend on its anisotropy and on quantum fluctuations, which are left out. Couplings that oppose this order cancel 60% of those that favour it. The Monte Carlo's figure is sensitive to errors in that share.", "The magnons are from linear spin-wave theory without anisotropy. The long waves' speed in the slowest direction couldn't be settled. The higher magnons would be broadened by the electrons' spin flips. The model holds these small moments at a fixed size, so its magnons may be far off.", "The response is on a k-mesh of 200 points, with a smearing of 0.1 eV.", "Moments this small change their size as they turn, which the model leaves out, so the temperatures may be wrong by a factor of two or more.", "A metal's distant couplings converge slowly. In our test on 142 metals of up to 16 atoms, by the force theorem, a k-mesh 1.5 times as fine, with the couplings faded out by 36 Å, changed the mean-field temperature by a median 1%. It changed those stiffnesses and magnon speeds that we would give as values by a median 3%, and one in ten by over 14%, and it reversed the order's stability against small turns in 9 of the metals.", "The remaining notes are on the crystal's structure and ground state.", "In its magnetic order, a distortion strains the crystal by up to 0.3% and shifts atoms by up to 0.01 Å, which is averaged out in the structure that is given."]}, "run_times": {"this_property": ["r²SCAN single point (24 atoms, 36 k-points, spin-polarised, light settings): 21 s on 16 vCPUs (AMD EPYC).", "r²SCAN single point with exchange couplings (24 atoms, 200 k-points, spin-polarised): 13 min on 60 vCPUs (Intel Xeon).", "UppASD, classical Heisenberg Monte Carlo temperature scan with the model's ground state and spin waves (8 spins and 3,416 couplings per cell, supercells of some thousands of spins): 8.6 min on 2 vCPUs (AMD EPYC).", "Together these used 13 vCPU-hours."]}}